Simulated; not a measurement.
{"series": "Responses to fields and strains: Wurtzites with 6 Lu on cation sites, in a cell of 48 formula units, stress-free", "what_changes": "the host", "about": "These values are gathered from the members' own records, and the series may have further members that aren't given here. A pair of members is compared in the methods that have both. The methods disagree on it if two put it in opposite orders, each by more than any stated margin, and it's otherwise too close to tell if one is within that margin. Signs are counted likewise. A percentage is null where the mean size is within the margin. Agreement between methods doesn't show that they're right.", "quantities": [{"quantity": "the wurtzite phase's static permittivity along c", "methods_and_checks": [{"for": ["Al0.75Sc0.25N", "Al0.67Sc0.33N", "Al0.83Sc0.17N"], "about": "DFT, for one domain at 0 K, from structures that the learned potential PET-MAD proposed. Each functional has its own relaxations. Against measurements, the static permittivity of stress-free cells in r²SCAN+rVV10 had errors of −35 to +15% (9 values) in AlN and its alloys."}, {"for": ["Ga0.75Sc0.25N"], "about": "DFT, for one domain at 0 K, from structures that the learned potential PET-MAD proposed. Each functional has its own relaxations. Against measurements, the static permittivity of stress-free cells in r²SCAN+rVV10 had errors of +0 to +1% (2 values) in GaN."}], "members": [{"member": "Al0.75Sc0.25N", "r²SCAN+rVV10": 13.78, "r²SCAN": 13.75, "PBEsol": 14.81, "LDA": 14.65, "HSE06": 13.67}, {"member": "Al0.67Sc0.33N", "r²SCAN+rVV10": 14.87, "r²SCAN": 14.71, "PBEsol": 16.21, "LDA": 16.28, "HSE06": 14.64}, {"member": "Al0.83Sc0.17N", "r²SCAN+rVV10": 12.34, "r²SCAN": 12.34, "PBEsol": 13.19, "LDA": 12.96, "HSE06": 12.26}, {"member": "Ga0.75Sc0.25N", "r²SCAN+rVV10": 14.38, "r²SCAN": 14.33, "PBEsol": 15.19, "LDA": 14.89, "HSE06": 13.87}], "agreement": {"margin": 0.05, "all methods": {"on_each_member's_sign": {"agree": 4, "disagree": 0}, "on_each_pair's_order": {"agree": 6, "disagree": 0}}, "r²SCAN against r²SCAN+rVV10": {"on_each_member's_sign": {"agree": 4, "disagree": 0}, "on_each_pair's_order": {"agree": 6, "disagree": 0}, "mean_difference": -0.06, "mean_absolute_difference_as_percent_of_the_mean_size": 0.4, "mean_absolute_difference_in_changes_between_members_as_percent_of_their_mean_size": 6.1}, "PBEsol against r²SCAN+rVV10": {"on_each_member's_sign": {"agree": 4, "disagree": 0}, "on_each_pair's_order": {"agree": 6, "disagree": 0}, "mean_difference": 1.01, "mean_absolute_difference_as_percent_of_the_mean_size": 7.3, "mean_absolute_difference_in_changes_between_members_as_percent_of_their_mean_size": 21.6}, "LDA against r²SCAN+rVV10": {"on_each_member's_sign": {"agree": 4, "disagree": 0}, "on_each_pair's_order": {"agree": 6, "disagree": 0}, "mean_difference": 0.853, "mean_absolute_difference_as_percent_of_the_mean_size": 6.2, "mean_absolute_difference_in_changes_between_members_as_percent_of_their_mean_size": 36.0}, "HSE06 against r²SCAN+rVV10": {"on_each_member's_sign": {"agree": 4, "disagree": 0}, "on_each_pair's_order": {"agree": 6, "disagree": 0}, "mean_difference": -0.232, "mean_absolute_difference_as_percent_of_the_mean_size": 1.7, "mean_absolute_difference_in_changes_between_members_as_percent_of_their_mean_size": 17.2}}}, {"quantity": "the wurtzite phase's e33, in C/m²", "methods_and_checks": [{"for": ["Al0.75Sc0.25N", "Al0.67Sc0.33N", "Al0.83Sc0.17N"], "about": "DFT, for one domain at 0 K, from structures that the learned potential PET-MAD proposed. Each functional has its own relaxations. Against measurements, the constants e of stress-free cells in r²SCAN+rVV10 had errors of −13 to +24% (14 values) in AlN and its alloys."}, {"for": ["Ga0.75Sc0.25N"], "about": "DFT, for one domain at 0 K, from structures that the learned potential PET-MAD proposed. Each functional has its own relaxations. This quantity wasn't checked against measurements in GaN."}], "members": [{"member": "Al0.75Sc0.25N", "r²SCAN+rVV10": 2.64, "r²SCAN": 2.54, "PBEsol": 2.82, "LDA": 2.96, "HSE06": 2.64}, {"member": "Al0.67Sc0.33N", "r²SCAN+rVV10": 2.98, "r²SCAN": 2.84, "PBEsol": 3.22, "LDA": 3.45, "HSE06": 2.95}, {"member": "Al0.83Sc0.17N", "r²SCAN+rVV10": 2.3, "r²SCAN": 2.22, "PBEsol": 2.42, "LDA": 2.55, "HSE06": 2.31}, {"member": "Ga0.75Sc0.25N", "r²SCAN+rVV10": 2.23, "r²SCAN": 2.1, "PBEsol": 2.22, "LDA": 2.37, "HSE06": 2.11}], "agreement": {"margin": 0.015, "all methods": {"on_each_member's_sign": {"agree": 4, "disagree": 0}, "on_each_pair's_order": {"agree": 6, "disagree": 0}}, "r²SCAN against r²SCAN+rVV10": {"on_each_member's_sign": {"agree": 4, "disagree": 0}, "on_each_pair's_order": {"agree": 6, "disagree": 0}, "mean_difference": -0.112, "mean_absolute_difference_as_percent_of_the_mean_size": 4.4, "mean_absolute_difference_in_changes_between_members_as_percent_of_their_mean_size": 8.1}, "PBEsol against r²SCAN+rVV10": {"on_each_member's_sign": {"agree": 4, "disagree": 0}, "on_each_pair's_order": {"agree": 6, "disagree": 0}, "mean_difference": 0.133, "mean_absolute_difference_as_percent_of_the_mean_size": 5.4, "mean_absolute_difference_in_changes_between_members_as_percent_of_their_mean_size": 31.3}, "LDA against r²SCAN+rVV10": {"on_each_member's_sign": {"agree": 4, "disagree": 0}, "on_each_pair's_order": {"agree": 6, "disagree": 0}, "mean_difference": 0.295, "mean_absolute_difference_as_percent_of_the_mean_size": 11.6, "mean_absolute_difference_in_changes_between_members_as_percent_of_their_mean_size": 40.9}, "HSE06 against r²SCAN+rVV10": {"on_each_member's_sign": {"agree": 4, "disagree": 0}, "on_each_pair's_order": {"agree": 6, "disagree": 0}, "mean_difference": -0.035, "mean_absolute_difference_as_percent_of_the_mean_size": 1.6, "mean_absolute_difference_in_changes_between_members_as_percent_of_their_mean_size": 16.2}}}, {"quantity": "the wurtzite phase's d33 with its plane clamped, in pm/V", "methods_and_checks": [{"for": ["Al0.75Sc0.25N", "Al0.67Sc0.33N", "Al0.83Sc0.17N"], "about": "DFT, for one domain at 0 K, from structures that the learned potential PET-MAD proposed. Each functional has its own relaxations. Against measurements, the constants d of stress-free cells in r²SCAN+rVV10 had errors of −22 to +28% (9 values) in AlN and its alloys."}, {"for": ["Ga0.75Sc0.25N"], "about": "DFT, for one domain at 0 K, from structures that the learned potential PET-MAD proposed. Each functional has its own relaxations. This quantity wasn't checked against measurements in GaN."}], "members": [{"member": "Al0.75Sc0.25N", "r²SCAN+rVV10": 13.24, "r²SCAN": 12.62, "PBEsol": 15.86, "LDA": 16.22, "HSE06": 13.35}, {"member": "Al0.67Sc0.33N", "r²SCAN+rVV10": 17.33, "r²SCAN": 16.19, "PBEsol": 21.52, "LDA": 22.72, "HSE06": 17.13}, {"member": "Al0.83Sc0.17N", "r²SCAN+rVV10": 10.04, "r²SCAN": 9.56, "PBEsol": 11.7, "LDA": 11.96, "HSE06": 10.17}, {"member": "Ga0.75Sc0.25N", "r²SCAN+rVV10": 11.24, "r²SCAN": 10.45, "PBEsol": 11.91, "LDA": 12.26, "HSE06": 10.44}], "agreement": {"margin": 0.05, "all methods": {"on_each_member's_sign": {"agree": 4, "disagree": 0}, "on_each_pair's_order": {"agree": 6, "disagree": 0}}, "r²SCAN against r²SCAN+rVV10": {"on_each_member's_sign": {"agree": 4, "disagree": 0}, "on_each_pair's_order": {"agree": 6, "disagree": 0}, "mean_difference": -0.757, "mean_absolute_difference_as_percent_of_the_mean_size": 5.8, "mean_absolute_difference_in_changes_between_members_as_percent_of_their_mean_size": 9.0}, "PBEsol against r²SCAN+rVV10": {"on_each_member's_sign": {"agree": 4, "disagree": 0}, "on_each_pair's_order": {"agree": 6, "disagree": 0}, "mean_difference": 2.29, "mean_absolute_difference_as_percent_of_the_mean_size": 17.6, "mean_absolute_difference_in_changes_between_members_as_percent_of_their_mean_size": 48.3}, "LDA against r²SCAN+rVV10": {"on_each_member's_sign": {"agree": 4, "disagree": 0}, "on_each_pair's_order": {"agree": 6, "disagree": 0}, "mean_difference": 2.83, "mean_absolute_difference_as_percent_of_the_mean_size": 21.8, "mean_absolute_difference_in_changes_between_members_as_percent_of_their_mean_size": 59.4}, "HSE06 against r²SCAN+rVV10": {"on_each_member's_sign": {"agree": 4, "disagree": 0}, "on_each_pair's_order": {"agree": 6, "disagree": 0}, "mean_difference": -0.19, "mean_absolute_difference_as_percent_of_the_mean_size": 2.4, "mean_absolute_difference_in_changes_between_members_as_percent_of_their_mean_size": 13.0}}}, {"quantity": "the wurtzite phase's thickness coupling kt², in %", "methods_and_checks": [{"for": ["Al0.75Sc0.25N", "Al0.67Sc0.33N", "Al0.83Sc0.17N"], "about": "DFT, for one domain at 0 K, from structures that the learned potential PET-MAD proposed. Each functional has its own relaxations. Against measurements, the coupling of stress-free cells in r²SCAN+rVV10 had errors of −4 to +94% (7 values) in AlN and its alloys."}, {"for": ["Ga0.75Sc0.25N"], "about": "DFT, for one domain at 0 K, from structures that the learned potential PET-MAD proposed. Each functional has its own relaxations. This quantity wasn't checked against measurements in GaN."}], "members": [{"member": "Al0.75Sc0.25N", "r²SCAN+rVV10": 22.3, "r²SCAN": 20.9, "PBEsol": 25.4, "LDA": 27.0, "HSE06": 22.6}, {"member": "Al0.67Sc0.33N", "r²SCAN+rVV10": 28.2, "r²SCAN": 26.1, "PBEsol": 32.6, "LDA": 35.2, "HSE06": 28.0}, {"member": "Al0.83Sc0.17N", "r²SCAN+rVV10": 17.5, "r²SCAN": 16.2, "PBEsol": 19.5, "LDA": 21.0, "HSE06": 17.8}, {"member": "Ga0.75Sc0.25N", "r²SCAN+rVV10": 16.4, "r²SCAN": 14.7, "PBEsol": 16.4, "LDA": 18.1, "HSE06": 15.2}], "agreement": {"margin": 0.15, "all methods": {"on_each_member's_sign": {"agree": 4, "disagree": 0}, "on_each_pair's_order": {"agree": 6, "disagree": 0}}, "r²SCAN against r²SCAN+rVV10": {"on_each_member's_sign": {"agree": 4, "disagree": 0}, "on_each_pair's_order": {"agree": 6, "disagree": 0}, "mean_difference": -1.62, "mean_absolute_difference_as_percent_of_the_mean_size": 7.7, "mean_absolute_difference_in_changes_between_members_as_percent_of_their_mean_size": 6.7}, "PBEsol against r²SCAN+rVV10": {"on_each_member's_sign": {"agree": 4, "disagree": 0}, "on_each_pair's_order": {"agree": 6, "disagree": 0}, "mean_difference": 2.38, "mean_absolute_difference_as_percent_of_the_mean_size": 11.3, "mean_absolute_difference_in_changes_between_members_as_percent_of_their_mean_size": 35.6}, "LDA against r²SCAN+rVV10": {"on_each_member's_sign": {"agree": 4, "disagree": 0}, "on_each_pair's_order": {"agree": 6, "disagree": 0}, "mean_difference": 4.23, "mean_absolute_difference_as_percent_of_the_mean_size": 20.0, "mean_absolute_difference_in_changes_between_members_as_percent_of_their_mean_size": 42.5}, "HSE06 against r²SCAN+rVV10": {"on_each_member's_sign": {"agree": 4, "disagree": 0}, "on_each_pair's_order": {"agree": 6, "disagree": 0}, "mean_difference": -0.2, "mean_absolute_difference_as_percent_of_the_mean_size": 2.4, "mean_absolute_difference_in_changes_between_members_as_percent_of_their_mean_size": 12.4}}}, {"quantity": "the wurtzite phase's C33, in GPa", "methods_and_checks": [{"for": ["Al0.75Sc0.25N", "Al0.67Sc0.33N", "Al0.83Sc0.17N"], "about": "DFT, for one domain at 0 K, from structures that the learned potential PET-MAD proposed. Each functional has its own relaxations. Against measurements, the stiffness of stress-free cells in r²SCAN+rVV10 had errors of −16 to +14% (19 values) in AlN and its alloys."}, {"for": ["Ga0.75Sc0.25N"], "about": "DFT, for one domain at 0 K, from structures that the learned potential PET-MAD proposed. Each functional has its own relaxations. Against measurements, the stiffness of stress-free cells in r²SCAN+rVV10 had errors of −2 to +5% (5 values) in GaN."}], "members": [{"member": "Al0.75Sc0.25N", "r²SCAN+rVV10": 200.0, "r²SCAN": 202.0, "PBEsol": 178.0, "LDA": 183.0, "HSE06": 198.0}, {"member": "Al0.67Sc0.33N", "r²SCAN+rVV10": 172.0, "r²SCAN": 175.0, "PBEsol": 150.0, "LDA": 152.0, "HSE06": 172.0}, {"member": "Al0.83Sc0.17N", "r²SCAN+rVV10": 229.0, "r²SCAN": 232.0, "PBEsol": 207.0, "LDA": 213.0, "HSE06": 227.0}, {"member": "Ga0.75Sc0.25N", "r²SCAN+rVV10": 198.0, "r²SCAN": 201.0, "PBEsol": 186.0, "LDA": 194.0, "HSE06": 202.0}], "agreement": {"margin": 1.5, "all methods": {"on_each_member's_sign": {"agree": 4, "disagree": 0}, "on_each_pair's_order": {"agree": 5, "disagree": 1}}, "r²SCAN against r²SCAN+rVV10": {"on_each_member's_sign": {"agree": 4, "disagree": 0}, "on_each_pair's_order": {"agree": 5, "disagree": 0, "too_close_to_tell": 1}, "mean_difference": 2.75, "mean_absolute_difference_as_percent_of_the_mean_size": 1.4, "mean_absolute_difference_in_changes_between_members_as_percent_of_their_mean_size": 1.7}, "PBEsol against r²SCAN+rVV10": {"on_each_member's_sign": {"agree": 4, "disagree": 0}, "on_each_pair's_order": {"agree": 5, "disagree": 1}, "mean_difference": -19.5, "mean_absolute_difference_as_percent_of_the_mean_size": 9.8, "mean_absolute_difference_in_changes_between_members_as_percent_of_their_mean_size": 17.3}, "LDA against r²SCAN+rVV10": {"on_each_member's_sign": {"agree": 4, "disagree": 0}, "on_each_pair's_order": {"agree": 5, "disagree": 1}, "mean_difference": -14.2, "mean_absolute_difference_as_percent_of_the_mean_size": 7.1, "mean_absolute_difference_in_changes_between_members_as_percent_of_their_mean_size": 28.3}, "HSE06 against r²SCAN+rVV10": {"on_each_member's_sign": {"agree": 4, "disagree": 0}, "on_each_pair's_order": {"agree": 5, "disagree": 1}, "mean_difference": 0.0, "mean_absolute_difference_as_percent_of_the_mean_size": 1.0, "mean_absolute_difference_in_changes_between_members_as_percent_of_their_mean_size": 11.6}}}]}